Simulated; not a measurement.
{"formula": "Sr2Ag3Ga", "space_group": "Pmm2", "property": "relaxed structure and formation energy", "method": {"name": "r²SCAN", "program": "dft", "known_error": "On alloys and other crystals with few anions or none in our tests, it missed measured formation enthalpies by 0.05 eV per atom and volumes by 1.5% on average. Its competing phases and elements may have used any of our builds. Put on one zero, their energies agreed within 0.13 meV per atom in nine of ten, but about one magnetic run in fifty ended in another state."}, "notes": ["A learned potential took the relaxation's first steps, and DFT finished it. No distortion of lower symmetry was looked for, except any that an order of spins or orbitals brings, so the crystal may be unstable against one.", "The hull is built from a list of measured and predicted phases of these elements, in the same method. Most of those were relaxed by a learned potential and then loosely by DFT, which in a few left the potential's cell as it was.", "In our tests the cohesive energies of 22 transition metals missed by 0.4 eV per atom on average, and a compound carries its elements' errors in proportion.", "The states at the Fermi level are averaged over about 0.1 eV.", "A label such as Sr1 counts that element's sites, in the structure's order.", "The formation energy is relative to fcc Sr (ferromagnetic in r²SCAN, unlike the real metal; the moments lower that metal by about 8 meV per Sr atom), fcc Ag and α-Ga.", "Our list of phases has no other structure of this formula, so none was compared."], "values": {"formation_energy_eV_per_atom": -0.317, "energy_above_hull_meV_per_atom": 49, "cohesive_energy_eV_per_atom": 2.82, "band_gap_eV": 0.0, "states_at_fermi_level_per_eV_per_atom": 0.7, "unenhanced_sommerfeld_coefficient_mJ_per_K2_per_mol_of_atoms": 1.65, "density_g_per_cm3": 6.0, "volume_Å3_per_atom": 26.25, "magnetic_order": "none", "dimensions_of_bonding": 3, "is_polar": true, "nearest_neighbours_Å": {"Ag–Ga": 2.63, "Ag–Ag": 2.78, "Sr–Ag": 3.31, "Sr–Ga": 3.35}, "neighbours": {"Sr1": "8 Ag (2 at 3.31, 4 at 3.36 and 2 at 3.40 Å) and 4 Ga at 3.44 Å", "Sr2": "2 Ga at 3.35 Å and 10 Ag (4 at 3.40, 4 at 3.46 and 2 at 3.48 Å)", "Ag1": "3 Ag (1 at 2.78 and 2 at 2.79 Å) and 6 Sr at 3.40 Å", "Ag2": "2 Ga at 2.63 Å, 1 Ag at 2.78 Å and 6 Sr (2 at 3.31 and 4 at 3.46 Å)", "Ag3": "1 Ga at 2.64 Å, 2 Ag at 2.79 Å and 6 Sr (4 at 3.36 and 2 at 3.48 Å)", "Ga": "3 Ag (2 at 2.63 and 1 at 2.64 Å) and 6 Sr (2 at 3.35 and 4 at 3.44 Å)"}, "lowest_mixture_of_other_formulas": [{"formula": "SrAg2", "space_group": "Imma", "share_of_atoms": 0.75, "formation_energy_eV_per_atom": -0.287, "structure_is_from": "the Materials Project"}, {"formula": "SrGa2", "space_group": "P6/mmm", "share_of_atoms": 0.25, "formation_energy_eV_per_atom": -0.602, "structure_is_from": "the Materials Project"}], "energy_above_that_mixture_meV_per_atom": 49}, "structure": {"cell": {"a": 4.126, "b": 4.724, "c": 8.081}, "sites": [["Sr", "1a", 0, 0, 0], ["Sr", "1b", 0, 0.5, 0.4973], ["Ag", "1c", 0.5, 0, 0.3346], ["Ag", "1c", 0.5, 0, 0.6792], ["Ag", "1d", 0.5, 0.5, 0.1509], ["Ga", "1d", 0.5, 0.5, 0.8238]], "relaxed_in": "r²SCAN", "before_relaxation": {"source": "a calculated one from the Alexandria database", "space_group": "Pmm2", "cell": {"a": 4.153, "b": 4.722, "c": 8.236}, "sites": [["Sr", "1a", 0, 0, 0], ["Sr", "1b", 0, 0.5, 0.4936], ["Ag", "1c", 0.5, 0, 0.3344], ["Ag", "1c", 0.5, 0, 0.6769], ["Ag", "1d", 0.5, 0.5, 0.1474], ["Ga", "1d", 0.5, 0.5, 0.8221]]}}, "notes_on_the_results": {"notes": ["The relaxed crystal is itself among the listed phases, one from Alexandria.", "No lower state came from starting with parallel spins."]}, "run_times": {"relaxation_and_ground_state": ["The learned potential PET-MAD, first guess at the structure, which DFT may not use (6 atoms): 14 s on 4 vCPUs (AMD EPYC).", "r²SCAN single point, 5 runs (6 atoms): from 12 s (72 k-points, spin-polarised) to 32 s (576 k-points) on 4 vCPUs (AMD EPYC), summing to 1.8 min.", "r²SCAN relaxation (6 atoms, 252 k-points, 4 steps): 17 s on 4 vCPUs (AMD EPYC).", "r²SCAN relaxation (6 atoms, 576 k-points, 4 steps): 18 s on 16 vCPUs (Intel Xeon).", "r²SCAN single point with band energies (6 atoms, 280 k-points, bands at 250 k-points): 11 s on 16 vCPUs (AMD EPYC).", "Together these used 17 vCPU-minutes."]}}